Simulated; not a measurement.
{"formula": "SrLa2Pd2", "space_group": "P4/mbm", "property": "Bader charges", "method": {"name": "r²SCAN, with Bader's analysis of the density", "program": "our DFT code", "known_error": "In our tests on over 100 crystals, our DFT code's and VASP's mean charges of an element differed by 0.01 e in the median, and by about 0.3 e at most, in perchlorates, where our DFT code's match a calculation with all the electrons."}, "notes": ["A Bader charge is not an oxidation state: in a salt it's usually smaller, and in an alloy it also counts how the atoms share the space.", "Our own script averages the atoms' charges, and gives any maximum of the density on a bond between two like atoms of a non-metal or metalloid to those atoms.", "Electrons between the atoms, as in an electride, count as an atom's unless the density has a maximum there."], "structure": {"cell": {"a": 8.212, "c": 4.206}, "sites": [["Sr", "2a", 0, 0, 0], ["La", "4h", 0.1572, 0.6572, 0.5], ["Pd", "4g", 0.3711, 0.8711, 0]], "relaxed_in": "r²SCAN", "starting_structure": "a calculated one from the Alexandria database"}, "values": {"mean_charges_e": {"Sr": 0.84, "La": 1.2, "Pd": -1.62}, "mean_basin_volumes_Å3": {"Sr": 25.1, "La": 26.7, "Pd": 31.7}}, "ground_state": {"method": "r²SCAN", "program": "our DFT code", "energy_above_hull_meV_per_atom": 84, "magnetic_order": "none"}, "run_times": {"this_property": ["Our DFT code, r²SCAN single point with Bader charges (10 atoms, 300 k-points): 18 s on 4 vCPUs (AMD EPYC)."]}}